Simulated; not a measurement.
{"formula": "BaFe2P2", "space_group": "I4/mmm", "property": "optical response and colour of a metal", "method": {"name": "r²SCAN", "program": "dft", "known_error": "In our tests on 21 metals, its reflectance near 633 nm missed the measured one by 4 percentage points in the median, but by 19 to 28 in copper, TiN and AuAl₂, and in an earlier test by 38 in VN."}, "notes": ["The spectrum is that of independent particles, without local fields or spin–orbit coupling. The free electrons' damping isn't calculated, but taken as 0.1 eV. The transitions between bands are smeared by 0.1 eV, and their lifetimes, which would smooth peaks and dips, are left out.", "A reflectance is a flat surface's at normal incidence, and the colour is that of its mirror reflection in daylight. They and ε are means over polarisations. The film is free-standing and has that mean ε, and the sunlight is AM1.5G. The sphere is far smaller than the wavelength, and a value for a range is a mean over photon energy.", "These are the figures of the magnetic order that is given, and can change much with that order. The plasma energy and colour can be far off if the moments are false. Its magnetic order, with its orbitals, has less symmetry than the structure, and so adds to any difference between polarisations. Domains, or warmth, would average that part out.", "The remaining notes are on the crystal's structure and ground state.", "In square sheets of Fe in tetrahedra, r²SCAN gives moments that are too large, and often a gap. Real crystals with such sheets are mostly metals, with smaller moments or, as in FeSe and LiFeAs, no magnetic order.", "r²SCAN can give a metal moments that are too large, or that the real one lacks, and can choose the wrong order."], "caution": "Some of these results are doubtful; see the notes after them.", "structure": {"cell": {"a": 3.899, "c": 12.69}, "sites": [["Ba", "2a", 0, 0, 0], ["Fe", "4d", 0, 0.5, 0.25], ["P", "4e", 0, 0, 0.3472]], "relaxed_in": "r²SCAN", "starting_structure": "a measured one from the Crystallography Open Database"}, "values": {"unscreened_plasma_energy_of_free_electrons_eV": null, "polarisation_of_plasmon_and_onset": "none, as they are those of the mean ε", "lowest_plasmon_eV": null, "interband_onset_eV": null, "reflectance_percent": {"450 nm": 43, "550 nm": 48, "633 nm": 46, "650 nm": 46}, "permittivity_at_633_nm": {"ε1": 8.5, "ε2": 18}, "interband_ε2": {"0.5 eV": 13, "0.75 eV": 8.5, "1 eV": 8.2, "1.25 eV": 15, "1.5 eV": 17, "2 eV": 18, "3 eV": 7.0, "5 eV": 8.0}, "colour_CIELAB": {"L*": 74, "a*": -2, "b*": 5, "C*": 5}, "sunlight_absorbed_by_an_opaque_piece_percent": 56, "daylight_through_a_10_nm_film_percent": 26, "width_of_hyperbolic_range_eV": null, "absorption_of_a_small_sphere_in_water_um2_per_um3": {"400 to 700 nm": 18, "700 to 1350 nm": 3.8}, "mean_interband_ε2_from_800_to_2500_nm": 12}, "ground_state": {"method": "r²SCAN", "program": "dft", "energy_above_hull_meV_per_atom": 0, "magnetic_order": "antiferromagnetic"}, "notes_on_the_results": {"notes": ["In this method it is a semimetal, whose few free carriers depend on how the Fermi level is smeared. Their plasma energy comes out about 1.3 eV, which is too rough to count as a value, and the plasmon gets none either.", "Up to 8 eV, the mean ε₂ of the transitions between bands has local peaks of 19 at 2.0 eV and 8.2 at 4.9 eV. It is already over 1 at 0.3 eV, the lowest energy that is looked at, so no onset is given.", "At 633 nm, by axis, ε is 8.6 + 22i across c and 8.5 + 10i along c. Depending on the polarisation, the reflectance runs from 36 to 52%, a contrast of 16 points.", "Between 0.5 and 5 eV, a small sphere of it in water absorbs with its most prominent peak at 3.72 eV, where its cross-section for each volume is 39 μm² per μm³ and ε is −0.17 + 4.5i for the polarisation that absorbs most. The sphere's plasmon needs ε₁ near −3.5 and a small ε₂.", "From 5.96 eV to 8 eV, the highest that is looked at, ε₁ is negative for one polarisation and positive for another, and that is the widest of several such stretches. But to count as hyperbolic it has to be larger in size than ε₂ in both, and no such range is 0.05 eV wide. Within that stretch it comes nearest at 6.10 eV, where ε is 0.66 + 6.4i across c and −1.4 + 8.9i along c.", "The order of its spins splits polarisations that the structure makes alike, so its contrast between polarisations and any hyperbolic range may owe something to that order, and aren't given as values.", "The remaining notes are on the crystal's structure and ground state.", "Its volume ends 5% larger than in the measured structure from which it began, which is beyond the usual error.", "In its magnetic order, a distortion strains the crystal by up to 1.8%, which is averaged out in the structure that is given."]}, "run_times": {"this_property": ["r²SCAN single point with independent-particle optics (10 atoms, 512 k-points, 86 empty bands, spin-polarised): 14 min on 16 vCPUs (AMD EPYC)."]}}